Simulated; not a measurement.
{"formula": "Bi3NbO7", "space_group": "C222_1", "property": "large polarons", "method": {"name": "r²SCAN, by Fröhlich's model and Feynman's solution of it, from the band masses, the Born charges and the vibrations at Γ", "program": "dft", "known_error": "In our tests on six simple semiconductors and halides, the electrons' coupling lay within 20% of the value that follows from measurements in five (listed by Devreese, arXiv:cond-mat/0004497) and was half of it in CuCl (whose measured phonon we took from memory), and holes, edges of d or f bands and compounds of Pb, Bi or Po weren't tested."}, "notes": ["The values leave out spin–orbit coupling.", "The remaining notes are on the crystal's structure and ground state.", "With spin–orbit coupling a gap in r²SCAN is usually too narrow, so it needn't be nearer the real one than the gap without."], "caution": "Some of these results are doubtful; see the notes after them.", "values": {"electron_frohlich_coupling": null, "electron_polaron_binding_meV": null, "electron_polaron_mass_m_e": null, "hole_frohlich_coupling": null, "hole_polaron_binding_meV": null, "hole_polaron_mass_m_e": null, "mean_longitudinal_polar_phonon_meV": null}, "structure": {"cell": {"a": 7.881, "b": 10.914, "c": 7.612}, "sites": [["Bi", "4a", 0.049, 0, 0], ["Bi", "8c", 0.2381, 0.2564, 0.7586], ["Nb", "4a", 0.5067, 0, 0], ["O", "4b", 0, 0.1354, 0.25], ["O", "4b", 0, 0.5543, 0.25], ["O", "4b", 0, 0.8622, 0.25], ["O", "8c", 0.1601, 0.3701, 0.0537], ["O", "8c", 0.2039, 0.3849, 0.4616]], "relaxed_in": "r²SCAN", "starting_structure": "a calculated one from the Alexandria database"}, "ground_state": {"method": "r²SCAN", "program": "dft", "energy_above_hull_meV_per_atom": 17, "magnetic_order": "none"}, "notes_on_the_results": {"notes": ["A vibration at Γ is imaginary, at 148i cm⁻¹, so the crystal would distort. That vibration's kinetic energy is 81% O and 18% Bi. The model can't be solved with that vibration. ε∞, which doesn't depend on the vibrations, is 6.34.", "The remaining notes are on the crystal's structure and ground state.", "The crystal lies 17 meV per atom above another structure of this formula, one built by analogy with a form of Sm₃NbO₇, in space group P-1.", "Without spin–orbit coupling, a wide gap in r²SCAN of an oxide of Bi is typically within about 10% of the measured edge of absorption."]}, "run_times": {"this_property": ["r²SCAN DFPT Γ-point phonons, permittivity and Born charges with their ground state (22 atoms, 48 k-points, further k-points of its own for the field's response): 1.8 min on 16 vCPUs (AMD EPYC).", "r²SCAN single point with band energies, 2 runs (22 atoms, 36 k-points): 18 s (bands at 56 k-points) and 28 s (bands at 91 k-points) on 16 vCPUs (AMD EPYC).", "r²SCAN single point with band energies, 3 runs (22 atoms, 36 k-points): from 19 s (bands at 1 k-point) to 22 s (bands at 10 k-points) on 4 vCPUs (AMD EPYC), summing to 61 s.", "Together these used 45 vCPU-minutes."]}}